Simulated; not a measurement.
{"formula": "C2H3KN10O3", "space_group": "P2_1/c", "property": "Bader charges", "method": {"name": "r²SCAN+rVV10, with Bader's analysis of the density", "program": "our DFT code", "known_error": "In our tests on over 100 crystals, our DFT code's and VASP's mean charges of an element differed by 0.01 e in the median, and by about 0.3 e at most, in perchlorates, where our DFT code's match a calculation with all the electrons."}, "notes": ["Sites are numbered by element in the order of the structure's list, and are given only where an element's atoms differ by 0.05 e or more.", "A Bader charge is not an oxidation state: in a salt it's usually smaller, and in an alloy it also counts how the atoms share the space.", "Our own script averages the atoms' charges, and gives any maximum of the density on a bond between two like atoms of a non-metal or metalloid to those atoms.", "The remaining notes are on the crystal's structure and ground state.", "The gap in r²SCAN+rVV10 is typically 20 to 30% too narrow, by our tests."], "structure": {"cell": {"a": 6.187, "b": 18.073, "c": 7.691, "beta": 97.17}, "sites": [["K", "4e", 0.1898, 0.0024, 0.2016], ["C", "4e", 0.1032, 0.1769, 0.4214], ["C", "4e", 0.3558, 0.2347, 0.7939], ["O", "4e", 0.0933, 0.6076, 0.459], ["O", "4e", 0.2778, 0.0522, 0.8688], ["O", "4e", 0.4969, 0.6055, 0.7857], ["N", "4e", 0.0321, 0.7238, 0.0154], ["N", "4e", 0.0628, 0.1057, 0.456], ["N", "4e", 0.105, 0.6076, 0.9551], ["N", "4e", 0.1573, 0.6773, 0.94], ["N", "4e", 0.2615, 0.1731, 0.8465], ["N", "4e", 0.2741, 0.1972, 0.3309], ["N", "4e", 0.3536, 0.1087, 0.8075], ["N", "4e", 0.3995, 0.1436, 0.27], ["N", "4e", 0.4527, 0.6773, 0.3006], ["N", "4e", 0.4714, 0.7486, 0.7904], ["H", "4e", 0.0162, 0.6465, 0.5129], ["H", "4e", 0.2125, 0.6319, 0.4105], ["H", "4e", 0.2875, 0.6968, 0.8736]], "relaxed_in": "r²SCAN+rVV10", "starting_structure": "a measured one from the Crystallography Open Database"}, "values": {"mean_charges_e": {"K": 0.89, "C": 1.54, "O": -0.78, "N": -0.35, "H": 0.6}, "charges_of_unlike_sites_e": {"O1": -1.24, "O2": -0.54, "O3": -0.54, "N1": -0.66, "N2": -0.6, "N3": -0.05, "N4": -0.32, "N5": -0.69, "N6": -0.93, "N7": 0.66, "N8": -0.06, "N9": -0.1, "N10": -0.71}, "mean_basin_volumes_Å3": {"K": 19.6, "C": 5.1, "O": 17.0, "N": 11.8, "H": 2.0}}, "ground_state": {"method": "r²SCAN+rVV10", "program": "our DFT code", "energy_above_hull_meV_per_atom": 454, "magnetic_order": "none"}, "notes_on_the_results": {"notes": ["The basins leave out 4% of the cell, where the density is under 0.001 electrons per bohr³."]}, "run_times": {"this_property": ["Our DFT code, r²SCAN+rVV10 single point with Bader charges (76 atoms, 42 k-points): 65 s on 16 vCPUs (AMD EPYC)."]}}